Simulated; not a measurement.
{"formula": "LaPd7", "space_group": "Fm-3m", "property": "optical response and colour of a metal", "method": {"name": "r²SCAN", "program": "dft", "known_error": "In our tests on 21 metals, its reflectance near 633 nm missed the measured one by 4 percentage points in the median, but by 19 to 28 in copper, TiN and AuAl₂, and in an earlier test by 38 in VN."}, "notes": ["The spectrum is that of independent particles, without local fields or spin–orbit coupling. The free electrons' damping isn't calculated, but taken as 0.1 eV. The transitions between bands are smeared by 0.1 eV, and their lifetimes, which would smooth peaks and dips, are left out.", "A reflectance is a flat surface's at normal incidence, and the colour is that of its mirror reflection in daylight. They and ε are means over polarisations. The film is free-standing and has that mean ε, and the sunlight is AM1.5G. The sphere is far smaller than the wavelength, and a value for a range is a mean over photon energy. The dip is the lowest clear local minimum from 390 to 750 nm, and its place is only rough.", "r²SCAN misplaces the f levels of La, so the transitions from or to them are unreliable.", "The lowest plasmon is taken as the first energy at which ε₁ rises through zero with an ε₂ under 2, or under 5 if that zero is sharp. The strongest peak of energy loss can lie far higher. Over 8 eV ε₁ often grazes zero, so the plasmon can be many eV wide, and another zero could have counted. Its energy hasn't been tested against measurement."], "structure": {"cell": {"a": 8.097}, "sites": [["La", "4a", 0, 0, 0], ["Pd", "4b", 0.5, 0.5, 0.5], ["Pd", "24d", 0, 0.25, 0.25]], "relaxed_in": "r²SCAN", "starting_structure": "a calculated one from the Alexandria database"}, "values": {"unscreened_plasma_energy_of_free_electrons_eV": 3.71, "lowest_plasmon_eV": 9.21, "interband_onset_eV": null, "reflectance_percent": {"450 nm": 41, "550 nm": 45, "633 nm": 50, "650 nm": 52}, "permittivity_at_633_nm": {"ε1": -2.7, "ε2": 12}, "dip_in_reflectance": {"wavelength_nm": 440, "reflectance_percent": 40}, "interband_ε2": {"0.5 eV": 103, "0.75 eV": 66, "1 eV": 42, "1.25 eV": 22, "1.5 eV": 18, "2 eV": 12, "3 eV": 12, "5 eV": 12}, "plasmonic_quality_−ε1/ε2_at_633_nm": 0.22, "colour_CIELAB": {"L*": 73, "a*": 0, "b*": 3, "C*": 3}, "sunlight_absorbed_by_an_opaque_piece_percent": 41, "daylight_through_a_10_nm_film_percent": 34, "absorption_of_a_small_sphere_in_water_um2_per_um3": {"400 to 700 nm": 19, "700 to 1350 nm": 6.1}, "mean_interband_ε2_from_800_to_2500_nm": 47}, "ground_state": {"method": "r²SCAN", "program": "dft", "energy_above_hull_meV_per_atom": 23, "magnetic_order": "none"}, "notes_on_the_results": {"notes": ["The mean ε₁ first rises through zero at 2.11 eV, but with an ε₂ of 12 that is too damped to count as a plasmon. The lowest zero that is sharp, or has little loss, is the plasmon at 9.21 eV.", "Up to 8 eV, the mean ε₂ of the transitions between bands has a local peak of 13 at 5.4 eV. It is already over 1 at 0.3 eV, the lowest energy that is looked at, so no onset is given. A clear window, in which it stays under 1 just above the plasmon, is looked for only where the plasmon lies under 5 eV.", "Between 0.5 and 5 eV, a small sphere of it in water absorbs with its most prominent peak at 3.84 eV, where its cross-section for each volume is 41 μm² per μm³ and ε is 0.80 + 7.7i. The sphere's plasmon needs ε₁ near −3.5 and a small ε₂."]}, "run_times": {"this_property": ["r²SCAN single point with independent-particle optics (8 atoms, 432 k-points, 157 bands, k·p interpolation between the k-points): 59 s on 4 vCPUs (AMD EPYC)."]}}